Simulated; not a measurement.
{"film": "amorphous InGaZnO₄ (cooled at 270 K/ps)", "defect": "an oxygen vacancy", "method": "Plane-wave PAW DFT in VASP 6.6.1, with the potentials In_d, Ga_d_GW, Zn, O and H, at 450 eV, in a periodic amorphous cell of about 72 metal atoms, made self-consistent at the one k-point (¼, ¼, ¼). Each run begins with a rough one in PBEsol, which in a charged cell gives a BRMIX warning, as it starts from neutral atoms. Every run is a single point at a structure that r²SCAN relaxed in our DFT code, in a cell that a learned potential had quenched. A defect's structure is a minimum from a search about one site. It needn't be the lowest there, nor its charge the stable one. The cell has one defect for about 100 O, and a uniform background cancels any charge. Its O are matched to the perfect film's by the least movement, which also names any vacant site, and a distance from the defect is from the nearest of that site and its H. The O K edge is the absorption of X-rays by one O's 1s electron, in the dipole approximation, as the mean of three polarisations. The cell is made self-consistent, without spin, with a whole 1s electron or half of one taken from that O and from the cell, in the meta-GGA r²SCAN or LAK. With that density held, the empty levels are found at four special k-points. A line's energy is its level, plus the cost in total energy of the whole hole in the same functional, plus one constant for each method, which puts crystalline ZnO's highest peak at 537.6 eV, the median of seven published spectra, which span 1.1 eV. Lines are Gaussians, 1 eV wide at half height, and there are no vibrations or excitations of a second electron. Everything is for 528 to 548 eV. The edge is where the cross-section first reaches 0.25 Mb, the mean energy is weighted by it, and a peak is a maximum that stands out by 3% of the highest. An initial-state shift is the depth of r²SCAN's 1s level with no hole, less the mean in the perfect cell. For that, the levels of the half of the atoms that lie furthest from the defect are aligned with the perfect cell's. The O is the hydroxyl's, or at a vacancy the one within 4 Å whose level the vacancy changes most, up or down. It's compared with the O at the same site of the perfect film. A film's spectrum would be the mean over all its O. In, Ga and Zn count as bonded to O within 2.65, 2.35 and 2.5 Å, and to H within 2.45, 2.2 and 2.25, and H to O within 1.3.", "film's_making": "The film is modelled by 8 cubic, periodic and stoichiometric cells of 168 atoms, with no surface and no hydrogen of their own. A learned potential cooled each from a melt, at 270 K/ps from 1,900 to 700 K, at no pressure. r²SCAN relaxed the cells to zero pressure, though a cube keeps a shear stress of about 1 GPa, and aged them: it put a vacancy (neutral, and +2) or a proton at each O, or a hydride beside each metal atom, relaxed, undid that and relaxed again, and kept any form that was over 0.04 eV lower with no O–O or metal–metal bond. A wider search can still find lower ones. A sputtered or ALD film isn't made so, and its structure may differ.", "known_errors": "At three sites in r²SCAN with a whole hole, a 3×3×3 mesh in place of the four k-points changed the cross-section by 1% on average, and moved the edge and peaks by at most 0.1 eV, though a faint peak can come or go. No larger cell was tried, and no second code has repeated a spectrum.", "lab_check": "Six measured peaks of crystalline β-Ga₂O₃, In₂O₃ and Mg(OH)₂ were compared with our nearest ones. On the scale that we had fixed beforehand, from the highest peaks of ZnO and MgO, r²SCAN's with a whole hole were 1.0 eV off on average, or 30% of the peaks' spacing, which misses our bar of 15%. That matched different peaks of MgO, so after seeing the spectra we set the scale here on ZnO alone. On it the miss is 0.5 eV (15%) with a whole hole in either functional, which is no fresh test. Half a hole does as well on the oxides, but gives no separate first peak in the hydroxide. The heights weren't checked, and we found no measured spectrum of a film like these or of a defect.", "series": "O K edges: oxygen vacancies in amorphous InGaZnO₄ (cooled at 270 K/ps)", "cell": {"name": "cell 1, site 146", "atoms_with_no_defect": "In24 Ga24 Zn24 O96", "side_Å": 13.06, "film's_density_g/cm³": 5.75}, "charge": "0", "metals_about_the_vacant_site_in_the_perfect_film": "InGaZn2", "atoms_within_4_Å_of_the_defect_or_described_below,_by_their_numbers_in_this_cell,_xyz_in_Å": "the vacant site: 0.00 0.00 0.00; Zn 54: -1.11 -1.45 0.08; Ga 33: 1.64 -0.59 -0.67; In 4: 0.00 -0.04 2.00; Zn 62: -0.23 2.45 0.04; O 91: 2.29 0.29 0.93; O 77: 0.80 -1.57 -2.17; O 86: -0.42 -2.18 1.84; O 147: -0.16 2.14 2.04; O 156: -1.95 2.22 -0.69; O 154: -2.84 -0.84 0.93; O 116: 2.34 -2.34 -0.25; O 99: 1.59 2.95 -0.33; O 131: 2.72 0.30 -1.99; O 111: -2.04 -2.48 -1.26; Zn 65: -0.92 -2.20 -2.83; O 150: -1.79 0.14 3.34; O 105: 1.44 0.15 3.60; Zn 68: 1.23 -3.10 2.04; O 101: 0.42 1.44 -3.67", "O": "atom 91", "is": "the most changed O within 4 Å", "neighbours_(and_how_many_O_each_metal_has)": "Ga at 1.93 Å (4 O), Ga at 2.00 Å (6 O), In at 2.23 Å (5 O), In at 2.55 Å (5 O)", "from_the_defect_Å": 2.48, "in_the_perfect_film": "Ga at 1.93 Å (6 O), Ga at 1.95 Å (5 O), In at 2.18 Å (5 O)", "moved_from_there_Å": 0.2, "initial-state_shift_in_r²SCAN_eV": -0.05, "of_which_the_change_from_the_perfect_film_eV": 0.44, "absorption_in_the_perfect_film": {"cross-section_in_Mb_at_every_0.5_eV_from_528_eV": {"r²SCAN, whole hole": "0.00 0.00 0.00 0.00 0.00 0.02 0.08 0.20 0.34 0.50 0.68 0.79 0.73 0.55 0.52 0.60 0.74 0.87 0.88 0.80 0.77 0.71 0.73 0.84 0.87 0.81 0.70 0.56 0.49 0.48 0.47 0.45 0.43 0.38 0.36 0.37 0.37 0.34 0.35 0.37 0.35", "r²SCAN, half a hole": "0.00 0.00 0.00 0.00 0.02 0.07 0.15 0.25 0.37 0.52 0.65 0.72 0.65 0.56 0.55 0.63 0.78 0.90 0.90 0.88 0.83 0.75 0.79 0.99 1.13 1.07 0.94 0.82 0.71 0.64 0.59 0.55 0.51 0.49 0.49 0.48 0.43 0.42 0.45 0.43 0.37", "LAK, whole hole": "0.00 0.00 0.00 0.00 0.01 0.03 0.09 0.20 0.32 0.48 0.64 0.76 0.71 0.56 0.52 0.59 0.71 0.85 0.85 0.76 0.73 0.68 0.68 0.79 0.83 0.80 0.70 0.56 0.50 0.49 0.46 0.44 0.41 0.36 0.35 0.38 0.37 0.34 0.35 0.37 0.34"}, "peaks_in_eV_(and_Mb)": {"r²SCAN, whole hole": "533.6 (0.79), 536.7 (0.90), 539.8 (0.88)", "r²SCAN, half a hole": "533.5 (0.72), 536.7 (0.91), 540.0 (1.13), 547.1 (0.45)", "LAK, whole hole": "533.6 (0.77), 536.7 (0.88), 539.9 (0.83), 545.6 (0.38), 547.5 (0.37)"}, "edge_eV": {"r²SCAN, whole hole": 531.7, "r²SCAN, half a hole": 531.5, "LAK, whole hole": 531.73}, "mean_energy_eV": {"r²SCAN, whole hole": 538.94, "r²SCAN, half a hole": 539.27, "LAK, whole hole": 538.96}}, "absorption_with_the_defect": {"cross-section_in_Mb_at_every_0.5_eV_from_528_eV": {"r²SCAN, whole hole": "0.00 0.00 0.00 0.00 0.02 0.08 0.21 0.40 0.50 0.50 0.60 0.69 0.68 0.58 0.56 0.66 0.75 0.78 0.80 0.83 0.83 0.77 0.73 0.77 0.71 0.64 0.65 0.60 0.54 0.50 0.44 0.39 0.36 0.32 0.31 0.31 0.30 0.27 0.27 0.30 0.32", "r²SCAN, half a hole": "0.00 0.00 0.00 0.02 0.09 0.19 0.33 0.46 0.50 0.55 0.64 0.73 0.69 0.58 0.60 0.71 0.78 0.84 0.90 0.93 0.90 0.85 0.91 0.97 0.91 0.86 0.84 0.79 0.72 0.63 0.55 0.49 0.44 0.41 0.40 0.38 0.33 0.31 0.34 0.36 0.35", "LAK, whole hole": "0.00 0.00 0.00 0.00 0.02 0.09 0.23 0.39 0.46 0.48 0.58 0.66 0.66 0.57 0.57 0.64 0.70 0.75 0.79 0.81 0.79 0.72 0.69 0.73 0.68 0.63 0.64 0.59 0.55 0.50 0.43 0.39 0.34 0.30 0.30 0.31 0.29 0.27 0.27 0.30 0.31"}, "peaks_in_eV_(and_Mb)": {"r²SCAN, whole hole": "533.7 (0.70), 537.7 (0.84), 539.5 (0.77)", "r²SCAN, half a hole": "533.6 (0.74), 537.6 (0.93), 539.4 (0.97)", "LAK, whole hole": "533.7 (0.68), 537.5 (0.81), 539.5 (0.73)"}, "edge_eV": {"r²SCAN, whole hole": 531.11, "r²SCAN, half a hole": 530.72, "LAK, whole hole": 531.07}, "mean_energy_eV": {"r²SCAN, whole hole": 538.53, "r²SCAN, half a hole": 538.69, "LAK, whole hole": 538.53}}, "change_from_the_perfect_film_eV": {"edge": {"r²SCAN, whole hole": -0.59, "r²SCAN, half a hole": -0.78, "LAK, whole hole": -0.66}, "mean energy": {"r²SCAN, whole hole": -0.41, "r²SCAN, half a hole": -0.58, "LAK, whole hole": -0.42}}, "run_times": ["r²SCAN ground state, with core levels and field gradients, in VASP, 2 runs (167 to 168 atoms): 793 to 940 s each on 16 vCPUs (AMD EPYC).", "r²SCAN single point with a core hole, and its absorption at that density, in VASP, 2 runs (167 to 168 atoms): 2,811 to 6,514 s each on 16 vCPUs (AMD EPYC, Intel Xeon).", "r²SCAN single point with half a core hole, and its absorption at that density, in VASP, 2 runs (167 to 168 atoms): 2,153 to 3,159 s each on 16 vCPUs (AMD EPYC).", "LAK single point with a core hole, and its absorption at that density, in VASP, 2 runs (167 to 168 atoms): 1,647 to 2,336 s each on 16 vCPUs (Intel Xeon).", "LAK ground state, with core levels and field gradients, in VASP, 2 runs (167 to 168 atoms): 730 to 1,327 s each on 16 vCPUs (AMD EPYC, Intel Xeon)."]}